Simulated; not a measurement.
{"formula": "RbK2PaS4", "space_group": "P2/m", "property": "spin–orbit splittings at the band edges", "method": {"name": "r²SCAN with spin–orbit coupling", "program": "dft", "known_error": "In our tests on 11 semiconductors with no atom heavier than tellurium, r²SCAN's split-off energies were typically 5% under the measured ones (in Carrier and Wei, arXiv:cond-mat/0403409), while its gaps are usually too narrow, and its spin splittings have had only one test against measurement (Sakano et al., arXiv:1205.3005)."}, "notes": ["The bands, and so the gap, were made self-consistent with spin–orbit coupling, with no atom moved.", "The crystal has an inversion, which with time reversal keeps every level twofold, so no band's spins are split.", "Coordinates of k are in the reciprocal axes of the conventional cell.", "The remaining notes are on the crystal's structure and ground state.", "Few compounds of Pa have been made, so a missing competing phase is likelier than usual.", "The gap in r²SCAN+rVV10 is typically 20 to 30% too narrow, by our tests.", "With spin–orbit coupling a gap in r²SCAN+rVV10 is usually too narrow, so it needn't be nearer the real one than the gap without."], "structure": {"cell": {"a": 7.571, "b": 4.209, "c": 7.849, "beta": 109.72}, "sites": [["Rb", "1a", 0, 0, 0], ["K", "1e", 0.5, 0.5, 0], ["K", "1g", 0.5, 0, 0.5], ["Pa", "1f", 0, 0.5, 0.5], ["S", "2m", 0.2063, 0, 0.7003], ["S", "2n", 0.2079, 0.5, 0.305]], "relaxed_in": "r²SCAN+rVV10", "starting_structure": "a calculated one from the Alexandria database"}, "values": {"r²SCAN_gap_without_the_coupling_eV": 1.76, "r²SCAN_gap_with_the_coupling_eV": 1.51, "valence_top_at": "zone-boundary point k = (0.5, 0, −0.5)", "conduction_bottom_at": "zone-boundary point k = (0.5, 0.5, 0)", "valence_spin_splitting_meV": 0, "valence_spin_splitting_coefficient_α_eV_Å": 0, "conduction_spin_splitting_meV": 0, "conduction_spin_splitting_coefficient_α_eV_Å": 0}, "ground_state": {"method": "r²SCAN+rVV10", "program": "dft", "energy_above_hull_meV_per_atom": 54, "magnetic_order": "none"}, "notes_on_the_results": {"notes": ["Without the coupling, the conduction edge at the zone-boundary point k = (0, 0.5, 0) has three levels within 236 meV. With it, the second pair of levels there lies 419 meV higher than the first, and the third 671 meV higher. The closest fit to one threefold level has a split-off energy of 518 meV. That doesn't count as a value, since they may be unrelated f levels of Pa.", "Without the coupling, the valence edge isn't a threefold level that lies clear of the other bands, so it gets no split-off energy."]}, "run_times": {"this_property": ["r²SCAN single point, 2 runs (8 atoms): 13 s (48 k-points) and 28 s (168 k-points) on 4 vCPUs (Intel Xeon).", "r²SCAN single point with band energies, 3 runs (8 atoms, 48 k-points): from 16 s (bands at 38 k-points) to 20 s (bands at 19 k-points) on 4 vCPUs (Intel Xeon), summing to 56 s.", "r²SCAN+SOC single point with band energies (8 atoms, 48 k-points, with a search for the band edges over many further k-points): 13 s on 16 vCPUs (Intel Xeon).", "Together these used 9.9 vCPU-minutes."]}}